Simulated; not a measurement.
{"formula": "Y3Ag3TiS8", "space_group": "R-3m", "property": "effective masses", "method": {"name": "r²SCAN without spin–orbit coupling or phonons, as the bare bands' conductivity masses, averaged over each edge's carriers at 300 K", "program": "The DFT code and BoltzTraP2 26.3.1"}, "notes": ["A carrier's mass is the harmonic mean over directions.", "The distance to the next band is the least at one k-point, among the states within 0.1 eV of the edge.", "Coordinates of k are in the reciprocal axes of the conventional cell.", "The remaining notes are on the crystal's structure and ground state.", "r²SCAN puts Cu's and Ag's filled d levels too high, so such a compound's gap is typically 0.6 to 1.1 eV too narrow, and can close."], "caution": "Some of these results are doubtful; see the notes after them.", "values": {"electron_mass_mₑ": 2.3, "electron_masses_by_direction_mₑ": {"in the ab plane": 1.9, "along c": 3.6}, "electron_density_of_states_mass_mₑ": 5.8, "effective_density_of_conduction_states_at_300_K_per_cm3": 3.5e+20, "conduction_bottom_at": "zone-boundary point k = (0, 0, 1.5)", "distance_to_the_next_conduction_band_eV": 0.0, "hole_mass_mₑ": 0.7, "hole_masses_by_direction_mₑ": {"in the ab plane": 0.76, "along c": 0.61}, "hole_density_of_states_mass_mₑ": 2.4, "effective_density_of_valence_states_at_300_K_per_cm3": 9.1e+19, "valence_top_at": "zone-boundary point k = (0.5, 0, 0.5)", "distance_to_the_next_valence_band_eV": 0.15}, "structure": {"cell": {"a": 7.798, "c": 18.936}, "sites": [["Ag", "9d", 0.5, 0, 0.5], ["Y", "9e", 0.5, 0, 0], ["Ti", "3a", 0, 0, 0], ["S", "6c", 0, 0, 0.2527], ["S", "18h", 0.1522, 0.8478, 0.0742]], "relaxed_in": "r²SCAN", "starting_structure": "a calculated one from the Alexandria database"}, "ground_state": {"method": "r²SCAN", "program": "dft", "energy_above_hull_meV_per_atom": 65, "magnetic_order": "none"}, "notes_on_the_results": {"notes": ["The gap of these bands, 0.90 eV, is well under HSE06's with spin–orbit coupling, 1.71, so their edges may be other states than the real ones, or have other shapes."], "on_the_method": {"known_error": "These bands' gap is far from HSE06's, which our tests don't cover, and a light band's mass can then be off by a factor of two or more."}}, "run_times": {"this_property": ["r²SCAN single point with band energies (15 atoms, 4×4×4 k-mesh, bands at 28 k-points): 11 s on 4 vCPUs (AMD EPYC).", "r²SCAN single point with band energies, 5 runs (15 atoms, 4×4×4 k-mesh): from 12 s (bands at 71 k-points) to 27 s (bands at 320 k-points) on 16 vCPUs (AMD EPYC), summing to 92 s.", "BoltzTraP2, band interpolation and Boltzmann transport (15 atoms, 6 bands, 501 irreducible k-points): 22 s on 4 vCPUs (AMD EPYC).", "Together these used 27 vCPU-minutes."]}}